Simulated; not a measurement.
{"material": "amorphous Si₀.₈Ti₀.₂O₁.₇₁N₀.₁₉ on GaN", "family": "amorphous insulators on GaN and silicon carbide", "design": {"channel": "GaN", "host": "Si", "guest": "Ti", "share": 0.2, "nitrogen": 0.1}, "what": "band alignment of amorphous Si₀.₈Ti₀.₂O₁.₇₁N₀.₁₉ on GaN(0001)", "method": "The line-up is the mean of 10 stacks in r²SCAN, and the insulator's edges are the median of 6 vibrating cells in dielectric-dependent PBE0. All were quenched with the learned potential PET-MAD. The channel's edges are HSE06's, with spin–orbit coupling. The code is our DFT code, but for the channel's lattice and spin–orbit shift and the permittivity, which are VASP's. The interfaces are abrupt, with no interlayer. A stack has a gap if r²SCAN gives it over 0.3 eV at its one k-point. The others are averaged in, and the barriers are unsound if they are the majority. The optical permittivity is from r²SCAN in VASP.", "check_against_measurements": {"summary": "Barriers for holes were compared with 18 photoemission values from three groups, mostly of simple oxides on GaN. A change of insulator within one group's values was 0.63 eV off, against 1.03 eV for predicting no change, but among the metal oxides alone it was hardly better than predicting no change. Barriers for electrons failed the same check (1.6 eV off, no better than no change), and oxynitrides, the interface's own dipole and the other properties are unchecked.", "properties": {"barrier for holes": {"bar": "missed, with an error in a change of 0.63 eV, where 0.5 was allowed and predicting no change gives 1.03", "least_change_taken_as_resolved": "0.65 eV"}}, "failed": {"barrier for electrons": "an error in a change of 1.63 eV, against a bar of 0.50 and 1.60 for predicting no change"}}, "known_limit": "Against 12 measured cases on GaN and SiC, ten of this method's conduction edges were within about 0.8 eV, as often high as low. MgO's was about 3 eV too low, and that of an oxide of Al and Ti 1.5 eV too high. So a change in the barrier for electrons between insulators was no better than predicting none.", "caveats": ["By our own rule, a cell is partly crystallised if its cations' strongest Bragg peak is over half a perfect crystal's. Glassy ones have 0.15 to 0.4 of it, and some lie between.", "The hybrid's gaps of these glasses can miss those of real films by about 2 eV either way. Silica's is 9.9 eV against a measured 8.9 (Afanas'ev and Stesmans, 2000), and MgO's barriers on GaN are 2.3 eV for holes and 0.1 for electrons, against a measured 1.2 and 2.8 (Supardan and colleagues, 2019)."], "against_photoemission": "This very pair wasn't compared. In the check's SiO₂ on GaN, the barrier for holes is within 0.1 eV of the median of 2 series of measurements (whose values span 1.2 eV). Nitrogen moves the valence edge, and this design may miss by another amount.", "percent_of_stacks_with_a_gap": 100.0, "channel_gap_ev": 3.154, "values": {"electron_barrier_ev": 2.518, "hole_barrier_ev": 1.201, "insulator_gap_ev": 6.874, "density_g_cm3": 2.42, "optical_permittivity": 2.64}, "standard_errors_of_sampling": {"electron_barrier_ev": 0.167, "hole_barrier_ev": 0.217, "insulator_gap_ev": 0.16, "density_g_cm3": 0.058, "optical_permittivity": 0.041}, "partly_crystallised_but_counted_with_the_rest": {"stacks": "0 of 10", "cells_of_the_glass": "0 of 6"}, "definitions": "The barrier for holes is the channel's valence edge less the insulator's, and that for electrons is the insulator's conduction edge less the channel's. By our own rule, the glass's valence edge passes over one filled level for every 20 anions, which in oxides usually puts it 0.2 to 0.7 eV under the highest, and with nitrogen can put it further. Its conduction edge passes over up to as many empty levels that are spread over fewer than ten atoms.", "run_times": ["r²SCAN and HSE06 on the channel's crystal in our DFT code (4 atoms): 11 s on 16 vCPUs (Intel Xeon).", "melt, quench and vibrations of the glass with PET-MAD, 6 runs (116 atoms): 2,561 to 2,648 s each on 4 vCPUs (AMD EPYC).", "r²SCAN relaxation of the glass in our DFT code, 6 runs (116 atoms): 139 to 370 s each on 16 vCPUs (Intel Xeon).", "levels of the glass in our DFT code, once with HSE06 and twice with dielectric-dependent PBE0, 6 runs (116 atoms): 276 to 743 s each on 16 vCPUs (Intel Xeon).", "melt and quench of the insulator on the channel with PET-MAD, 10 runs (293 atoms): 1,291 to 1,917 s each on 16 vCPUs (AMD EPYC).", "r²SCAN relaxation of the stack in our DFT code, 10 runs (383 atoms): 538 to 1,425 s each on 16 vCPUs (Intel Xeon)."]}